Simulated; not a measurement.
{"formula": "BaMgF4", "space_group": "Cmcm", "property": "surface energy and band edges", "of": {"face": "(1 1 0)", "termination": "half a plane of F, with Mg at 0.36 Å, 2 F at 0.75 Å and Ba at 1.42 Å beneath it as cut"}, "method": {"name": "r²SCAN on a slab", "program": "dft"}, "notes": ["The cut leaves half of one plane on each side, and a face that ends in a whole plane can have very different values.", "The cut breaks 18.7 Ba–F (2.64 to 3.25 Å) and 9.4 Mg–F (1.94 to 2.08 Å) bonds per nm², for the two new faces together.", "The slab is bare and stoichiometric. A learned potential (PET-OMat) chose its cut and starting positions, from which r²SCAN relaxed it, with its middle held.", "The remaining notes are on the crystal's structure and ground state.", "A real form can lie above another if it is made at high pressure or temperature. DFT can also misrank two forms, as r²SCAN puts rutile above anatase, and hcp Co above bcc.", "The gap of a halide in r²SCAN is typically 25 to 35% too narrow, by our tests."], "caution": "Some of these results are doubtful; see the notes after them.", "structure": {"cell": {"a": 4.153, "b": 14.263, "c": 5.751}, "sites": [["Ba", "4c", 0, 0.3563, 0.25], ["Mg", "4c", 0, 0.0914, 0.25], ["F", "4a", 0, 0, 0], ["F", "4c", 0, 0.5843, 0.25], ["F", "8f", 0, 0.1869, 0.0114]], "relaxed_in": "r²SCAN", "starting_structure": "a calculated one from the Materials Project", "slab": {"atoms": 60, "thickness_A": 19.9, "surface_cell": {"a": 5.75, "b": 7.43, "gamma": 90.0}}}, "values": {"surface_energy_J_per_m2": null, "ionisation_energy_eV": null, "electron_affinity_eV": null}, "ground_state": {"method": "r²SCAN", "program": "dft", "energy_above_hull_meV_per_atom": 12, "magnetic_order": "none"}, "notes_on_the_results": {"notes": ["More than 3.5 Å below the face, neighbouring atoms move 0.6 Å against each other as the slab relaxes, so it may no longer be a piece of this crystal. So its figures are unreliable, and none is given as a value.", "The remaining notes are on the crystal's structure and ground state.", "Another structure of this formula, a measured one (COD 2104451) in space group Cmc2_1, lies 8 meV per atom below the crystal."], "on_the_method": {"known_error": "None applies, since it gives no value."}}, "run_times": {"this_property": ["The learned potential PET-OMat, first guess at the structure, which DFT may not use (12 atoms): 10 s on 4 vCPUs (AMD EPYC).", "The learned potential PET-OMat, screening and relaxations of candidate slabs, 4 runs (at most 128 atoms): from 1.8 min (1 face) to 12 min (15 faces) on 16 vCPUs (AMD EPYC), summing to 21 min.", "r²SCAN relaxation in a fixed cell, 8 runs (cell with vacuum): from 15 s (36 atoms, 9 k-points, 4 steps) to 50 s (72 atoms, 8 k-points, 8 steps) on 16 vCPUs (AMD EPYC), summing to 4.3 min.", "r²SCAN single point, 8 runs (cell with vacuum): from 14 s (36 atoms, 12 k-points) to 48 s (96 atoms, 8 k-points) on 16 vCPUs (AMD EPYC), summing to 3.2 min.", "r²SCAN single point, 6 runs: from 12 s (12 atoms, 96 k-points) to 27 s (36 atoms, 6 k-points, cell with vacuum) on 4 vCPUs (AMD EPYC), summing to 1.9 min.", "r²SCAN single point with band energies, 4 runs (cell with vacuum): from 50 s (60 atoms, 12 k-points, bands at 22 k-points) to 2.2 min (96 atoms, 8 k-points, bands at 18 k-points) on 16 vCPUs (AMD EPYC), summing to 5.5 min.", "r²SCAN single point with band energies, 2 runs (12 atoms, bands at 1 k-point): 8 s (36 k-points) and 8 s (48 k-points) on 4 vCPUs (AMD EPYC).", "HSE06 single point with band energies (12 atoms, 36 k-points, bands at 1 k-point): 9 s on 16 vCPUs (AMD EPYC).", "HSE06 single point, 3 runs (cell with vacuum): from 31 s (48 atoms, 3 k-points) to 43 s (60 atoms, 3 k-points) on 16 vCPUs (AMD EPYC), summing to 1.9 min.", "Together these used 9.7 vCPU-hours.", "These runs were for 4 cuts of its faces together."]}}